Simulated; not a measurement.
{"formula": "W8Mn", "space_group": "I4/mmm", "property": "Bader charges", "method": {"name": "r²SCAN, with Bader's analysis of the density", "program": "our DFT code", "known_error": "In our tests on over 100 crystals, our DFT code's and VASP's mean charges of an element differed by 0.01 e in the median, and by about 0.3 e at most, in perchlorates, where our DFT code's match a calculation with all the electrons."}, "notes": ["A Bader charge is not an oxidation state: in a salt it's usually smaller, and in an alloy it also counts how the atoms share the space.", "Our own script averages the atoms' charges, and gives any maximum of the density on a bond between two like atoms of a non-metal or metalloid to those atoms.", "Electrons between the atoms, as in an electride, count as an atom's unless the density has a maximum there.", "The values leave out spin–orbit coupling.", "The remaining notes are on the crystal's structure and ground state.", "r²SCAN can give a metal moments that are too large, or that the real one lacks, and can choose the wrong order."], "caution": "The crystal's structure or ground state is in some doubt; see the notes after the results.", "structure": {"cell": {"a": 9.419, "c": 3.166}, "sites": [["W", "8h", 0.3344, 0.3344, 0], ["W", "8i", 0.331, 0, 0], ["Mn", "2a", 0, 0, 0]], "relaxed_in": "r²SCAN", "starting_structure": "a calculated one from the Alexandria database"}, "values": {"mean_charges_e": {"W": -0.03, "Mn": 0.25}, "mean_basin_volumes_Å3": {"W": 16.1, "Mn": 11.6}}, "ground_state": {"method": "r²SCAN", "program": "our DFT code", "energy_above_hull_meV_per_atom": 84, "magnetic_order": "ferromagnetic", "kind_of_order_is_decided_in_this_method": false}, "notes_on_the_results": {"notes": ["The remaining notes are on the crystal's structure and ground state.", "The magnetic order is undecided, since the lowest states are too close to rank with confidence."]}, "run_times": {"this_property": ["Our DFT code, r²SCAN single point with Bader charges (9 atoms, 768 k-points, spin-polarised): 45 s on 16 vCPUs (AMD EPYC)."]}}